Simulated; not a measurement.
{"formula": "Ca3(BO3)2", "space_group": "Pnnm", "property": "elastic stiffness", "method": {"name": "r²SCAN, from the stresses under strains of about 1% with the atoms relaxed, at 0 K", "program": "dft", "known_error": "In our tests of r²SCAN on semiconductors and insulators without moments, the bulk modulus was typically 6% from the measured one (167 crystals), and the shear modulus 4%, mostly too high (57)."}, "notes": ["The constants are the independent ones, in Voigt's notation, with x along a and y in the plane of a and b.", "The first three moduli are a polycrystal's, as Hill's means of Reuss's and Voigt's bounds, and they give the sound speeds and the Debye temperature. The hydrostatic bulk modulus is a single crystal's, in the limit of zero pressure. The minimum conductivity is Cahill's estimate of what vibrations alone would carry in the same solid fully disordered, at high temperature, and isn't the crystal's.", "An elastically stable crystal can still have unstable vibrations.", "The remaining notes are on the crystal's structure and ground state.", "The gap in r²SCAN is typically 20 to 30% too narrow, by our tests."], "structure": {"cell": {"a": 4.832, "b": 6.105, "c": 9.224}, "sites": [["Ca", "2a", 0, 0, 0], ["Ca", "4f", 0, 0.5, 0.1875], ["B", "4g", 0.4628, 0.2595, 0], ["O", "4g", 0.2613, 0.6843, 0], ["O", "8h", 0.1794, 0.7195, 0.3714]], "relaxed_in": "r²SCAN", "starting_structure": "a guess, made by putting other elements into another crystal's structure, and relaxing or resizing it with learned potentials"}, "values": {"bulk_modulus_GPa": 102, "shear_modulus_GPa": 49.5, "young_modulus_GPa": 128, "poisson_ratio": 0.29, "elastically_stable": true, "elastic_constants_GPa": {"C11": 191, "C12": 69.1, "C13": 78.4, "C22": 167, "C23": 49.2, "C33": 173, "C44": 30.5, "C55": 58.2, "C66": 55.4}, "density_g_per_cm3": 2.9, "hydrostatic_bulk_modulus_GPa": 101, "bulk_modulus_bounds_GPa": [101, 103], "shear_modulus_bounds_GPa": [47.9, 51.2], "universal_anisotropy_index": 0.36, "bulk_over_shear_modulus": 2.06, "young_moduli_along_x_y_z_GPa": [142, 139, 138], "linear_compressibilities_along_x_y_z_per_TPa": [2.32, 3.95, 3.6], "longitudinal_sound_speed_km_per_s": 7.61, "transverse_sound_speed_km_per_s": 4.13, "mean_sound_speed_km_per_s": 4.61, "debye_temperature_K": 593, "minimum_lattice_thermal_conductivity_W_per_m_K": 1.7}, "measured": ["Measured on Ca3(BO3)2 (R-3c): density 3.1 g/cm³.", "Measured on Ca3(BO3)2 (takedaite, R-3c): density 3.1 g/cm³ (measured specific gravity).", "Measured on Ca3(BO3)2 (R-3c): density 3.096 g/cm³ (calculated from X-ray cell)."], "ground_state": {"method": "r²SCAN", "program": "dft", "energy_above_hull_meV_per_atom": 28, "magnetic_order": "none"}, "notes_on_the_results": {"notes": ["The remaining notes are on the crystal's structure and ground state.", "The crystal lies 28 meV per atom above another structure of this formula, a measured one (COD 9007607) in space group R-3c."]}, "run_times": {"this_property": ["r²SCAN relaxation in a fixed cell for the elastic constants, 7 runs (22 atoms, 72 k-points): from 9 s (2 steps) to 15 s (5 steps) on 16 vCPUs (AMD EPYC), summing to 94 s."]}}